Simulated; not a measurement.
{"formula": "MnPdCu6", "space_group": "P-6m2", "property": "magnetocrystalline anisotropy and orbital moments", "method": {"name": "r²SCAN with spin–orbit coupling, in the projected form, by second variation, summed by tetrahedra", "program": "dft", "known_error": "On 20 ferromagnetic metals in our tests, given their measured structures and orders, it had the measured easy direction for 16 and the anisotropy constant within a factor of two for 10, but another order can reverse its sign. r²SCAN has no unique form for spins that can tilt. On 60 random magnets with small cells, in the DFT code but with smearing, older PAW data and coarser k-meshes, the spin–orbit part in its multicollinear form, which we trust less, differed from the projected form's by a median of 21%, and had the other sign for 6. In the projected form, second variation came within 10% of self-consistent runs for 56 of the 58 of those that had both."}, "notes": ["The anisotropy is for 0 K, and includes the dipolar energy. We haven't tested the orbital moments against measurements.", "An element's sites are numbered as they come in the structure.", "The remaining notes are on the crystal's structure and ground state.", "r²SCAN can give a metal moments that are too large, or that the real one lacks, and can choose the wrong order."], "caution": "Some of these results are doubtful; see the notes after them.", "structure": {"cell": {"a": 5.209, "c": 4.216}, "sites": [["Mn", "1a", 0, 0, 0], ["Pd", "1d", "1/3", "2/3", 0.5], ["Cu", "3j", 0.5035, 0.4965, 0], ["Cu", "3k", 0.8301, 0.1699, 0.5]], "relaxed_in": "r²SCAN", "starting_structure": "a calculated one from the Alexandria database"}, "values": {"anisotropy_constant_MJ_per_m3": -0.052, "anisotropy_energy_meV_per_magnetic_atom": -0.032, "easy_plane_at_right_angles_to": "c", "direction_is_clear_of_the_k_point_error": false, "spin_magnetisation_T": 0.5, "orbital_moments_μB": {"spins along c": {"Mn": 0.009, "Cu1": 0.006, "Cu2": 0.003}, "spins along a": {"Mn": 0.01, "Cu1": 0.003, "Cu2": 0.005}}}, "ground_state": {"method": "r²SCAN", "program": "dft", "energy_above_hull_meV_per_atom": 97, "magnetic_order": "ferromagnetic", "kind_of_order_is_decided_in_this_method": false}, "notes_on_the_results": {"notes": ["Spin–orbit coupling is added to the collinear state by second variation. In r²SCAN the spin moments within atomic spheres are Mn 3.98, Cu1 0.04, Cu2 0.04 μB.", "The spins come out lying in the plane at right angles to c. Along c they cost 0.0323 meV per magnetic atom more, so K = −0.052 MJ/m³, to within about 0.029 from the k-points and how they are summed. K is too near its error, so which direction is easier isn't settled.", "In meV per magnetic atom, the energy along a less that along c is made of −0.0363 from spin–orbit coupling in second variation with smearing, −0.0034 from removing the smearing and +0.0074 from the dipolar fields between the atoms (without a sample's shape). Half the change in each element's spin–orbit energy is Mn −0.0253, Pd −0.0157, Cu +0.0070. That splits what two elements cause together equally between them, and would add up to the first part if second order were exact.", "Orbital moments are means over a site's atoms, projected on orthogonalised (Löwdin) atomic orbitals, in second variation, and positive where parallel to the atom's spin.", "The anisotropy field 2|K|/M would be 0.261 T, but no field, magnetic hardness or energy product is given as a value, since K's sign isn't settled.", "The dipolar part is summed over the spin density of the run without spin–orbit coupling. It leaves out each atom's field on itself, taking an atom to be all the points that lie nearest to it. With touching spheres as the atoms, it would be +0.0069 meV per magnetic atom, in place of +0.0074.", "In its projected form, r²SCAN sees the spin density only along the direction that is being tested, so a tilt of the spins away from that direction has no exchange field.", "The finest k-mesh has 11,907 points. The directions' energies are summed on it by tetrahedra, which have no smearing but converge more slowly with the k-mesh. The density, the spin and orbital moments and the elements' shares have a Gaussian smearing of 0.1 eV. The PAW data and the cutoff, of 528 eV, are the defaults of the DFT code.", "The remaining notes are on the crystal's structure and ground state.", "The magnetic order is undecided, since the lowest states are too close to rank with confidence.", "A non-collinear magnetic order, of which none was calculated, is likely to be lower."]}, "run_times": {"this_property": ["r²SCAN single point (8 atoms, 441 k-points, spin-polarised): 44 s on 4 vCPUs (Intel Xeon).", "NumPy and SciPy, dipolar sum over the spin density: 7 s on 4 vCPUs (Intel Xeon).", "r²SCAN single point with force-theorem magnetic anisotropy, continued from the converged state, 2 runs (8 atoms, 441 k-points, spin-polarised): 7.3 min (3,528-point k-mesh for the non-self-consistent bands) and 13 min (11,907-point k-mesh for the non-self-consistent bands) on 4 vCPUs (Intel Xeon).", "Together these used 86 vCPU-minutes."]}}